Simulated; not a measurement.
{"formula": "Ca2PdAs2", "space_group": "C2/m", "property": "relaxed structure and formation energy", "method": {"name": "r²SCAN", "program": "dft", "known_error": "On compounds other than oxides and halides in our tests, it missed measured formation enthalpies by 0.06 eV per atom and volumes by 1.6% on average. Its competing phases and elements may have used any of our builds. Put on one zero, their energies agreed within 0.13 meV per atom in nine of ten, but about one magnetic run in fifty ended in another state."}, "notes": ["A learned potential took the relaxation's first steps, and DFT finished it. No distortion of lower symmetry was looked for, except any that an order of spins or orbitals brings, so the crystal may be unstable against one.", "The hull is built from a list of measured and predicted phases of these elements, in the same method. Most of those were relaxed by a learned potential and then loosely by DFT, which in a few left the potential's cell as it was.", "In our tests the cohesive energies of 22 transition metals missed by 0.4 eV per atom on average, and a compound carries its elements' errors in proportion.", "The states at the Fermi level are averaged over about 0.1 eV.", "A label such as Ca1 counts that element's sites, in the structure's order.", "The formation energy is relative to fcc Ca, fcc Pd (ferromagnetic in r²SCAN, unlike the real metal; the moments lower that metal by about 10 meV per Pd atom) and black As (not its usual form).", "Our list of phases has no other structure of this formula, so none was compared."], "values": {"formation_energy_eV_per_atom": -1.097, "energy_above_hull_meV_per_atom": 53, "cohesive_energy_eV_per_atom": 3.9, "band_gap_eV": 0.0, "states_at_fermi_level_per_eV_per_atom": 0.21, "unenhanced_sommerfeld_coefficient_mJ_per_K2_per_mol_of_atoms": 0.5, "density_g_per_cm3": 5.0, "volume_Å3_per_atom": 22.35, "magnetic_order": "none", "dimensions_of_bonding": 3, "is_polar": false, "nearest_neighbours_Å": {"Pd–As": 2.49, "Ca–As": 2.93}, "neighbours": {"Ca1": "6 As at 2.93 to 3.14 Å and 2 Pd at 3.06 Å", "Ca2": "7 As at 3.05 to 3.30 Å and 4 Pd (1 at 3.10 and 3 at 3.16 Å)", "Pd": "3 As (2 at 2.49 and 1 at 2.55 Å) and 6 Ca (2 at 3.06, 1 at 3.10 and 3 at 3.16 Å) [PdAs₃ trigonal plane]", "As1": "2 Pd at 2.49 Å, 1 As at 2.49 Å and 6 Ca at 2.93 to 3.22 Å", "As2": "1 Pd at 2.55 Å, 1 As at 2.66 Å (Pd–As–As 103°) and 7 Ca at 3.05 to 3.30 Å"}, "shortest_distances_of_other_pairs_Å": {"Ca–Ca": 3.49}, "lowest_mixture_of_other_formulas": [{"formula": "CaPdAs", "space_group": "P-6m2", "share_of_atoms": 0.6, "formation_energy_eV_per_atom": -1.058, "structure_is_by_analogy": true}, {"formula": "CaAs", "space_group": "P-62m", "share_of_atoms": 0.4, "formation_energy_eV_per_atom": -1.288, "structure_is_from": "the Materials Project"}], "energy_above_that_mixture_meV_per_atom": 53}, "structure": {"cell": {"a": 10.58, "b": 4.385, "c": 10.83, "beta": 117.16}, "sites": [["Ca", "4i", 0.0904, 0, 0.3999], ["Ca", "4i", 0.2981, 0, 0.8596], ["Pd", "4i", 0.4339, 0, 0.1866], ["As", "4i", 0.0333, 0, 0.9034], ["As", "4i", 0.3734, 0, 0.3891]], "relaxed_in": "r²SCAN", "before_relaxation": {"source": "a calculated one from the Alexandria database", "space_group": "C2/m", "cell": {"a": 10.67, "b": 4.405, "c": 10.909, "beta": 117.2}, "sites": [["Ca", "4i", 0.0911, 0, 0.4014], ["Ca", "4i", 0.2971, 0, 0.8582], ["Pd", "4i", 0.4325, 0, 0.1859], ["As", "4i", 0.0299, 0, 0.9011], ["As", "4i", 0.3716, 0, 0.3876]]}}, "notes_on_the_results": {"notes": ["Through its 6 As, Ca1 shares faces with 2 Ca, edges with 9 Ca and 2 Pd, and corners with 10 Ca (Ca–As–Ca 128 to 157°) and 3 Pd. Through its 7 As, Ca2 shares faces with 4 Ca, edges with 7 Ca and 4 Pd, and corners with 10 Ca and 4 Pd. Through its 3 As, Pd shares edges with 6 Ca, and corners with 7 Ca and 2 Pd (Pd–As–Pd 124°).", "No moments survive from a start with parallel spins.", "Its electrons could fill whole bands, but these overlap the next by at least 0.73 eV."]}, "run_times": {"relaxation_and_ground_state": ["The learned potential PET-MAD, first guess at the structure, which DFT may not use (10 atoms): 9 s on 4 vCPUs (Intel Xeon).", "r²SCAN single point, 2 runs (10 atoms): 17 s (192 k-points, light settings) and 21 s (48 k-points, spin-polarised) on 4 vCPUs (AMD EPYC).", "r²SCAN single point, 2 runs (10 atoms): 8 s (192 k-points, spin-polarised, light settings) and 13 s (450 k-points) on 16 vCPUs (AMD EPYC).", "r²SCAN relaxation (10 atoms, 200 k-points, 6 steps): 19 s on 16 vCPUs (AMD EPYC).", "r²SCAN single point with band energies (10 atoms, 240 k-points, bands at 278 k-points): 25 s on 16 vCPUs (AMD EPYC).", "Together these used 20 vCPU-minutes."]}}